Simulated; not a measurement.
{"formula": "Zr4CoGa", "space_group": "P4/mcc", "property": "magnetic moments under pressure", "method": {"name": "r²SCAN, from cells of slightly less and more volume with the shape and atoms relaxed, at 0 K", "program": "dft", "known_error": "In our tests of r²SCAN on three strongly magnetic metals, the net moment's fall with pressure was within 12% of the measured one in two of them, but three times too small in YFe₂, and in 29 crystals whose d ln m/d ln V was 1 or more, another meta-GGA found no magnetic order in half, and typically differed by a factor of two in the rest."}, "notes": ["The remaining notes are on the crystal's structure and ground state.", "r²SCAN puts the magnetic metals Cr, Fe and Co too low in energy beside many of their compounds, so one that has been made can seem unstable, most of all where that element is among its competing phases.", "r²SCAN can give a metal moments that are too large, or that the real one lacks, and can choose the wrong order."], "caution": "Some of these results are doubtful; see the notes after them.", "structure": {"cell": {"a": 6.548, "c": 5.45}, "sites": [["Zr", "8m", 0.1512, 0.3256, 0], ["Co", "2a", 0, 0, 0.25], ["Ga", "2c", 0.5, 0.5, 0.25]], "relaxed_in": "r²SCAN", "starting_structure": "a calculated one from the Alexandria database"}, "values": {"log_moment_slope_with_log_volume": 3.65, "hydrostatic_bulk_modulus_GPa": 113}, "ground_state": {"method": "r²SCAN", "program": "dft", "energy_above_hull_meV_per_atom": 51, "magnetic_order": "antiferromagnetic"}, "notes_on_the_results": {"notes": ["With 2% less and more volume (steps of 0.02 in ln V), and the shape and atoms relaxed, in the same magnetic order, the pressure changes by +2.35 and −2.17 GPa, which is a bulk modulus of 113 GPa. Each 1% of volume changes a by 0.31% and c by 0.39%.", "The integral of the spin density's size, which is 0.26 μB per atom, changes by −7.12% when squeezed and by +7.46% when stretched, so d ln m/d ln V is 3.65.", "In this method a strain lowers the structure's energy, so it is mechanically unstable, and these results are for it with its symmetry kept."]}, "run_times": {"this_property": ["r²SCAN relaxation in a fixed cell, 5 runs (24 atoms, 192 k-points, spin-polarised): from 37 s (1 step) to 84 s (4 steps) on 16 vCPUs (AMD EPYC), summing to 5.1 min."]}}